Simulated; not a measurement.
{"formula": "C20H14N2O8", "space_group": "P-1", "property": "refractive index and optical absorption", "method": {"name": "r²SCAN+rVV10 by independent particles, moved to HSE06's gap, without excitons, local fields, phonons or spin–orbit coupling", "program": "dft", "known_error": "In our tests on three crystals of molecules or rare-gas atoms the refractive index was 6 to 9% too high, partly because their relaxed cells are denser than the measured ones."}, "notes": ["Local fields, which are strong in a molecule or a molecular ion, would lower the index most along its bonds, and can halve the birefringence, though they hardly changed a carbonate's.", "The onsets rest on HSE06's gap, which is too narrow in such crystals, and leave out excitons, which lower a real edge and so take back much of that error, or reverse it. In our two tests, that gap lay 0.3 and 0.4 eV above the measured edge of absorption.", "Coordinates of k are in the reciprocal axes of the conventional cell."], "caution": "Some of these results are doubtful; see the notes after them.", "values": {"refractive_index_at_long_wavelengths": 1.89, "electronic_permittivity": 3.58, "refractive_index_at_589_nm": 2.0, "refractive_index_at_589_nm_by_polarisation": {"at 32° from a": 1.51, "at 36° from b": 2.04, "at 27° from c": 2.36}, "birefringence_at_long_wavelengths": 0.685, "birefringence_at_589_nm": 0.847, "abbe_number": null, "onset_of_direct_absorption_at_1_per_μm_eV": 2.3, "onset_above_band_gap_eV": 0.01, "onset_of_direct_absorption_at_10_per_μm_eV": 3.63, "direct_absorption_at_589_nm_per_μm": 0, "efficiency_of_an_ideal_solar_cell_0.5_μm_thick_by_direct_absorption_percent": 10.1}, "structure": {"cell": {"a": 3.629, "b": 10.012, "c": 12.196, "alpha": 67.95, "beta": 83.53, "gamma": 84.18}, "sites": [["C", "2i", 0.034, 0.2123, 0.2861], ["C", "2i", 0.0462, 0.659, 0.321], ["C", "2i", 0.0966, 0.9774, 0.4589], ["C", "2i", 0.1134, 0.7295, 0.1888], ["C", "2i", 0.1142, 0.29, 0.1677], ["C", "2i", 0.1684, 0.0673, 0.3347], ["C", "2i", 0.2879, 0.5373, 0.3171], ["C", "2i", 0.3677, 0.6018, 0.1907], ["C", "2i", 0.3788, 0.0071, 0.2588], ["C", "2i", 0.4502, 0.0898, 0.1403], ["H", "2i", 0.015, 0.4016, 0.1253], ["H", "2i", 0.1345, 0.7344, 0.6615], ["H", "2i", 0.2092, 0.8664, 0.4832], ["H", "2i", 0.2754, 0.3869, 0.4774], ["H", "2i", 0.3796, 0.2961, 0.0092], ["H", "2i", 0.3846, 0.9501, 0.9219], ["H", "2i", 0.4926, 0.8962, 0.2929], ["O", "2i", 0.005, 0.8409, 0.1117], ["O", "2i", 0.1418, 0.3043, 0.6015], ["O", "2i", 0.4095, 0.4147, 0.3936], ["O", "2i", 0.4344, 0.4323, 0.8861], ["N", "2i", 0.3186, 0.2281, 0.0985]], "relaxed_in": "r²SCAN+rVV10", "starting_structure": "a measured one from the Crystallography Open Database"}, "ground_state": {"method": "r²SCAN+rVV10", "program": "dft", "energy_above_hull_meV_per_atom": 295, "magnetic_order": "none"}, "notes_on_the_results": {"notes": ["Every transition is moved up by 1.13 eV, which makes the least direct gap 2.29 eV, as in HSE06. That is also its band gap.", "The transition across r²SCAN+rVV10's least direct gap, at the zone-boundary point k = (0.5, 0, 0.5), is weak: its Kane energy 2|p|²/m is 0.04 eV, as a mean over polarisations. The first transition at that point whose mean Kane energy is 1 eV or more lies 2.10 eV higher.", "Some polarisation reaches 1 per μm at 2.29 eV, but from 3.30 to 3.60 eV none does, and only at 4.55 eV do they all. The first polarisation lies at 16° from c and the last at 24° from a, 78° apart. In between, the strongest absorption falls back to 0.00 per μm, at 3.45 eV.", "Up to 9 eV, the mean ε₂, smoothed by 0.1 eV, has 6 peaks, of which the lowest in energy and the most prominent are 0.24 at 3.1 eV, 5.5 at 5.3 eV, 2.8 at 6.7 eV and 3.0 at 8.3 eV.", "The mean index rises by 0.0280 from 656 to 486 nm, for an Abbe number of 35.7, which doesn't count, since the crystal absorbs at or near those wavelengths.", "Sunlight (AM1.5G) offers 9.1 mA/cm² above the band gap of 2.29 eV, of which a film 500 nm thick on a mirror, with no reflection at its front, absorbs 5.6. With only the radiative loss of a perfect absorber with that gap, a film's efficiency would be 10.1%.", "A weaker band lies below the main absorption, and the onset at 1 per μm may be either's.", "The remaining notes are on the crystal's structure and ground state.", "Its volume ends 6% smaller than in the measured structure from which it began. The calculation leaves out thermal and zero-point expansion.", "In our tests on crystals of molecules, so narrow a gap in r²SCAN+rVV10 was typically 25 to 40% narrower than HSE06's, which may itself be too narrow."]}, "run_times": {"this_property": ["HSE06 single point with band energies (44 atoms, 48 k-points, bands at 5 k-points): 36 s on 32 vCPUs (AMD EPYC).", "r²SCAN+rVV10 single point with independent-particle optics (44 atoms, 48 k-points, 178 bands, k·p interpolation between the k-points): 39 s on 16 vCPUs (AMD EPYC).", "r²SCAN+rVV10 single point with independent-particle optics (44 atoms, 48 k-points, 1 k-point for the optics, 53 empty bands): 29 s on 16 vCPUs (AMD EPYC).", "Together these used 37 vCPU-minutes."]}}